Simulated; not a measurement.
{"formula": "ScMgIn6", "space_group": "P4/mmm", "property": "optical response and colour of a metal", "method": {"name": "r²SCAN", "program": "dft", "known_error": "In our tests on 21 metals, its reflectance near 633 nm missed the measured one by 4 percentage points in the median, but by 19 to 28 in copper, TiN and AuAl₂, and in an earlier test by 38 in VN."}, "notes": ["The spectrum is that of independent particles, without local fields or spin–orbit coupling. The free electrons' damping isn't calculated, but taken as 0.1 eV. The transitions between bands are smeared by 0.1 eV, and their lifetimes, which would smooth peaks and dips, are left out.", "A reflectance is a flat surface's at normal incidence, and the colour is that of its mirror reflection in daylight. They and ε are means over polarisations. The film is free-standing and has that mean ε, and the sunlight is AM1.5G. The sphere is far smaller than the wavelength, and a value for a range is a mean over photon energy. The dip is the lowest clear local minimum from 390 to 750 nm, and its place is only rough.", "The lowest plasmon is taken as the first energy at which ε₁ rises through zero with an ε₂ under 2, or under 5 if that zero is sharp. The strongest peak of energy loss can lie far higher. Over 8 eV ε₁ often grazes zero, so the plasmon can be many eV wide, and another zero could have counted. Its energy hasn't been tested against measurement."], "values": {"unscreened_plasma_energy_of_free_electrons_eV": 6.53, "least_unscreened_plasma_energy_over_polarisations_eV": 6.45, "polarisation_of_plasmon_and_onset": "none, as they are those of the mean ε", "lowest_plasmon_eV": 11.79, "interband_onset_eV": null, "reflectance_percent": {"450 nm": 72, "550 nm": 76, "633 nm": 78, "650 nm": 78}, "permittivity_at_633_nm": {"ε1": -25, "ε2": 25}, "dip_in_reflectance": {"wavelength_nm": 430, "reflectance_percent": 71}, "interband_ε2": {"0.5 eV": 145, "0.75 eV": 81, "1 eV": 64, "1.25 eV": 48, "1.5 eV": 38, "2 eV": 23, "3 eV": 14, "5 eV": 2.5}, "plasmonic_quality_−ε1/ε2_at_633_nm": 1.0, "colour_CIELAB": {"L*": 90, "a*": 1, "b*": 3, "C*": 3}, "sunlight_absorbed_by_an_opaque_piece_percent": 21, "daylight_through_a_10_nm_film_percent": 16, "width_of_hyperbolic_range_eV": 0.0, "absorption_of_a_small_sphere_in_water_um2_per_um3": {"400 to 700 nm": 9.4, "700 to 1350 nm": 2.1}, "mean_interband_ε2_from_800_to_2500_nm": 68}, "structure": {"cell": {"a": 6.479, "c": 4.457}, "sites": [["Sc", "1a", 0, 0, 0], ["Mg", "1c", 0.5, 0.5, 0], ["In", "2f", 0, 0.5, 0], ["In", "4k", 0.2506, 0.2506, 0.5]], "relaxed_in": "r²SCAN", "starting_structure": "a calculated one from the Alexandria database"}, "ground_state": {"method": "r²SCAN", "program": "dft", "energy_above_hull_meV_per_atom": 41, "magnetic_order": "none"}, "notes_on_the_results": {"notes": ["The free electrons' plasma energy is 6.53 eV (6.6 across c and 6.5 along c). With the transitions between bands, the lowest plasmon lies at 11.79 eV, where the mean ε₁ rises through zero and ε₂, with the free electrons' part, is 0.12.", "The mean ε₂ of the transitions between bands is already over 1 at 0.3 eV, the lowest energy that is looked at, so no onset is given. A clear window, in which it stays under 1 just above the plasmon, is looked for only where the plasmon lies under 5 eV.", "At 633 nm, depending on the polarisation, it reflects 80% across c and 75% along c, a contrast of 5 points.", "The absorption of a small sphere of it in water has no strong, clear peak between 0.5 and 5 eV, but rises to 65 μm² per μm³ by 5 eV. The sphere's plasmon needs ε₁ near −3.5 and a small ε₂."]}, "run_times": {"this_property": ["r²SCAN single point with independent-particle optics (8 atoms, 300 k-points, 150-point k-mesh for the optics, 110 bands, k·p interpolation between the k-points): 64 s on 4 vCPUs (AMD EPYC)."]}}